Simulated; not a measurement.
{"formula": "Ni2TiS3", "space_group": "P2_1/m", "property": "plasma frequency and Fermi velocity", "method": {"name": "r²SCAN+rVV10", "program": "The DFT code and BoltzTraP2 26.3.1", "known_error": "In our tests on 28 metals, its plasma frequencies missed the measured ones by 13% in the median and were mostly too high, most of all in the magnets Fe and FeSn, at 1.7 and 2.6 times the measured."}, "notes": ["BoltzTraP2 interpolated the bands from 396 irreducible k-points. The sums over the Fermi surface are at 300 K, without spin–orbit coupling. The plasma frequency is Drude's, unscreened. All electrons are taken to have one mean free path λ, which isn't calculated. Correlations that make electrons heavier are left out.", "These are the figures of the magnetic order that is given, and can change much with that order.", "The remaining notes are on the crystal's structure and ground state.", "Without a U, r²SCAN+rVV10 can turn an insulating sulfide or selenide with moments into a metal, as r²SCAN did GaV₄S₈ in our tests, though most such metals had no gap in HSE06 either.", "r²SCAN+rVV10 can give a metal moments that are too large, or that the real one lacks, and can choose the wrong order."], "caution": "Some of these results are doubtful; see the notes after them.", "structure": {"cell": {"a": 6.424, "b": 3.466, "c": 9.177, "beta": 98.41}, "sites": [["Ni", "2e", 0.0734, 0.25, 0.4191], ["Ni", "2e", 0.6062, 0.25, 0.0813], ["Ti", "2e", 0.2197, 0.25, 0.7046], ["S", "2e", 0.556, 0.25, 0.8336], ["S", "2e", 0.7407, 0.25, 0.4924], ["S", "2e", 0.9511, 0.25, 0.1755]], "relaxed_in": "r²SCAN+rVV10", "starting_structure": "a calculated one from the Alexandria database"}, "values": {"plasma_frequency_eV": 1.82, "rms_fermi_velocity_1e5_m_per_s": 2.26, "resistivity_times_mean_free_path_1e-16_ohm_m2": 35.9, "lowest_plasma_frequency_eV": 0.52, "highest_plasma_frequency_eV": 2.98, "resistivity_times_mean_free_path_along_best_axis_1e-16_ohm_m2": 13.7, "resistivity_times_mean_free_path_along_worst_axis_1e-16_ohm_m2": 319}, "ground_state": {"method": "r²SCAN+rVV10", "program": "dft", "energy_above_hull_meV_per_atom": 108, "magnetic_order": "antiferromagnetic", "kind_of_order_is_decided_in_this_method": false}, "notes_on_the_results": {"notes": ["The plasma frequency is 2.98 eV along b, 0.85 at 14° from [101] and 0.52 at 6° from [10−1], with a root mean square of 1.82. On their own k-mesh, these sums have 0.42 states per eV and atom at the Fermi level.", "The resistivity times λ is 13.7 × 10⁻¹⁶ Ω m² along b, 140 at 16° from [101] and 319 at 4° from [10−1], with a harmonic mean of 35.9.", "Its free electrons move almost only along one direction. Such a metal often opens a gap by a Peierls distortion, which needs a larger cell or less symmetry than the relaxation allows.", "The remaining notes are on the crystal's structure and ground state.", "The magnetic order is undecided, since the lowest states are too close to rank with confidence."]}, "run_times": {"this_property": ["r²SCAN+rVV10 single point with band energies, 6 runs (24 atoms, 216 k-points, spin-polarised): from 69 s (bands at 59 k-points) to 3.0 min (bands at 320 k-points) on 16 vCPUs (AMD EPYC), summing to 12 min.", "BoltzTraP2, band interpolation and Boltzmann transport, 3 runs (24 atoms): from 7 s (26 bands, 396 irreducible k-points) to 10 s (26 bands, 147 irreducible k-points) on 4 vCPUs (AMD EPYC), summing to 26 s.", "Together these used 3.2 vCPU-hours."]}}